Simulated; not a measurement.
{"formula": "NaYSn2Cl8", "space_group": "P2/m", "property": "orbital make-up of the electronic states", "method": {"name": "r²SCAN+rVV10, with Löwdin's projections of the states", "program": "our DFT code", "known_error": "In our tests on 61 crystals, our DFT code and VASP agreed within 0.05 eV on a centre and 1 point on a share nine times in ten, but another choice of orbitals often changes a share by 10 to 60% of itself, and typically moves a centre by 0.1 eV, or by 0.3 for an early metal's d and 0.7 for a metal's p."}, "notes": ["Our DFT code projects the states on free atoms' orbitals, made orthogonal by Löwdin's method, and our own script averages over energy, so counts and shares are approximate.", "A shell's centre is the mean energy of the middle 80% of its filled states, over all its element's atoms, and its marks are the means around their 10% and 90% points. Its count includes its share of the bonds, so a formally empty shell has one too.", "Energies are from the valence-band top, and states are counted down to −17 eV. A shell may have gaps between its marks, so its centre is a mean and needn't be a level. Weight in a distant band can pull a mark far out, and the centre too.", "The shares of the highest filled and the lowest empty state are means over any states that are degenerate with them. Those within 0.3 eV can differ, since a flatter band nearby can outweigh that state.", "The rest of the states lies in shells that aren't named, such as most elements' outer s, or in no orbital, as between the atoms. Most metals' empty p shells aren't projected on, so their neighbours' counts and shares take in part of that weight.", "The d shell of Y is wide enough to take in part of the neighbours' states, so its weight in the filled states can be too high.", "These states are calculated without spin–orbit coupling, which would split Sn 5p.", "The remaining notes are on the crystal's structure and ground state.", "The gap of a halide in r²SCAN+rVV10 is typically 25 to 35% too narrow, by our tests."], "values": {"filled_shells": {"Y 4d": {"electrons_per_atom": 1.6, "centre_eV": null, "lower_mark_eV": null, "upper_mark_eV": -1.9}, "Sn 5s": {"electrons_per_atom": 2.0, "centre_eV": -4.48, "lower_mark_eV": -7.3, "upper_mark_eV": -0.3}, "Sn 5p": {"electrons_per_atom": 1.3, "centre_eV": null, "lower_mark_eV": null, "upper_mark_eV": -2.6}, "Cl 3p": {"electrons_per_atom": 5.5, "centre_eV": -2.61, "lower_mark_eV": -4.0, "upper_mark_eV": -1.5}}, "shares_within_0.3_eV_of_the_valence_band_top_percent": {"Cl 3p": 62, "Sn 5s": 33, "Y 4d": 1, "Sn 5p": 1, "the rest": 2}, "shares_within_0.3_eV_of_the_conduction_band_bottom_percent": {"Sn 5p": 57, "Y 4d": 27, "Cl 3p": 6, "the rest": 11}, "shares_of_the_highest_filled_state_percent": {"Cl 3p": 64, "Sn 5s": 32, "Y 4d": 2, "Sn 5p": 1, "the rest": 1}, "shares_of_the_lowest_empty_state_percent": {"Sn 5p": 59, "Y 4d": 24, "Cl 3p": 5, "the rest": 13}}, "structure": {"cell": {"a": 6.317, "b": 8.195, "c": 6.629, "beta": 91.07}, "sites": [["Na", "1a", 0, 0, 0], ["Y", "1b", 0, 0.5, 0], ["Sn", "2l", 0.5, 0.2451, 0.5], ["Cl", "2m", 0.2627, 0, 0.6515], ["Cl", "2n", 0.2212, 0.5, 0.6692], ["Cl", "4o", 0.2402, 0.2599, 0.1446]], "relaxed_in": "r²SCAN+rVV10", "starting_structure": "a calculated one from the Alexandria database"}, "ground_state": {"method": "r²SCAN+rVV10", "program": "our DFT code", "energy_above_hull_meV_per_atom": 47, "magnetic_order": "none"}, "notes_on_the_results": {"notes": ["Part of Y 4d lies far down, among the s bands, which pull its lower mark down to −14.8 eV, and can pull its centre too, which comes out at −4.63 eV, so neither is given as a value.", "Part of Sn 5p lies far down, among the s bands, which pull its lower mark down to −14.9 eV, and can pull its centre too, which comes out at −5.14 eV, so neither is given as a value."]}, "run_times": {"this_property": ["Our DFT code, r²SCAN+rVV10 single point with density of states (12 atoms, 48 k-points, 567-point k-mesh for the density of states): 32 s on 16 vCPUs (Intel Xeon)."]}}